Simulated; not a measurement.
{"film": "amorphous In–Ga–Zn oxide (In:Ga:Zn = 3:1:1)", "defect": "a proton", "series": "Protons in whole cells of amorphous In–Ga–Zn oxides, from film to film", "method": "Plane-wave PAW DFT in our DFT code, at the one k-point (¼, ¼, ¼) and at the film's own fixed lattice. r²SCAN found the structures, with the middle of a smooth cutoff at 330 eV in the searches and then at 540 eV. HSE06, DD-PBE0 and HISS are single points at those structures, at 510 eV. DD-PBE0 has 1/ε∞ = 0.26 of exact exchange, by the film's calculated ε∞, and HISS is a double range-separated hybrid. An even number of electrons was relaxed without spin, and then tested for a lower magnetic state in r²SCAN, but not in the hybrids. \"HSE06, relaxed\" has each structure converged again in HSE06. The search alone was at the k-point (½, ½, ½). A site is named by the metals about its O in the perfect film. The proton was relaxed from three starts on every O, and from more on the lower ones, with no anneal of the film. The hydride was relaxed in holes throughout the cell, and again about the lowest. A minimum or a hop wasn't kept if its atoms that move over 0.5 Å are 20 or more, and form a chain across the cell, and so join their own images. A glass can relax for good when it's disturbed. So at low or limiting minima the defect was undone and the film relaxed, and any gain of over 0.05 eV was added back there, and at each minimum that is nearer to that film than to the first. That test can miss a gain, so a low site may still owe some of its depth to one. It can also find a gain that a form hadn't taken, which puts that form too high. At −1, H was also searched throughout the cell as a hydroxyl beside two electrons that metals trap, mostly by drawing two metals together as the O between them made way. That search was at (¼, ¼, ¼), and passed over any form whose undoing left the glass itself lower. Each such form has its own correction for images. It had no hops, so how fast it arises is unknown. The table's energies are r²SCAN single points at 540 eV on the search's structures. An O's lowest minimum may also be one that the search for hops came upon, and the low sites were searched hardest. The cell's lowest were relaxed again at 540 eV. A linear fit of ours, of the hybrids' energies to interatomic distances, then picked any further minima of charge +1 that a hybrid might put under the lowest, and up to three of those were converged too. One was passed over if it lay in another relaxed film, or if its own or a neighbour's undoing showed a gain in r²SCAN, or by that fit one of over half its depth in a hybrid. No value is the fit's. A formation energy has the Fermi level at the same method's conduction edge, with the atoms at rest, counts O from ½O₂ and H from ½H₂, and has Kumagai and Oba's correction for a charge's images, as the mean over the cell's converged structures at that charge. The level is the Fermi level at which the lowest forms that were found at the two charges tie, wherever they lie in the cell. It's counted from that edge, so one in the gap is negative. Lengths, charges and harmonic wavenumbers are r²SCAN's. In, Ga and Zn count as bonded to O within 2.65, 2.35 and 2.5 Å, and to H within 2.45, 2.2 and 2.25. A bond to O is broken or made if it passes that by 0.15 Å on both sides.", "film's_making": "The film is modelled by 8 cubic, periodic and stoichiometric cells of 168 atoms, with no surface and no hydrogen of their own. A learned potential cooled each from a melt, at 10 K/ps from 1,900 to 700 K, at no pressure. r²SCAN relaxed the cells to zero pressure, though a cube keeps a shear stress of about 1 GPa, and aged them: it put a vacancy (neutral, and +2) or a proton at each O, or a hydride beside each metal atom, relaxed, undid that and relaxed again, and kept any form that was over 0.04 eV lower with no O–O or metal–metal bond. A wider search can still find lower ones. A sputtered or ALD film isn't made so, and its structure may differ.", "known_errors": "In six cells of different compositions, r²SCAN's search for the proton went on with more starts at every O and about 70% more hops, which lowered the lowest site in one, by 0.06 eV. An anneal by a learned potential, of 32 ps at up to 900 K, then led to a deeper site in two, by 0.12 and 0.18 eV (9 and 15% of the long-range barrier), or in all six, by up to 0.5, if changes that span the cell count. None of those cells was of lowered density. Some of a site's depth in a hybrid may be a gain of the film's that r²SCAN lacks. The remaining tests were of defects at single sites in such films. Forms in five compositions were relaxed again in cells eight times as large, in r²SCAN at the lower cutoff and with no new search. Some bare vacancies then gave their electrons to the band, and fell by 0.4 to 1.5 eV (30% of r²SCAN's gap or more), so the small cell can hold forms that a film wouldn't. They were all three neutral ones whose filled level lay within 0.3 eV of the conduction edge, three of 13 from there to 0.7, and seven of nine at +1 within 0.6, but none of 13 deeper forms. With electrons kept at the defect, 39 levels moved by 0.05 eV (root mean square; 4% of that gap), and 81 formation energies by 0.06, but 20 others, in which more than five atoms move over 0.5 Å, by 0.18 (15%). At the same structures, 16 r²SCAN levels differed in VASP by 0.04 eV, and 40 formation energies by 0.07 (root mean squares; 3 and 5% of the gap). From each method's conduction edge, 29 levels lay on average 0.57 eV higher in r²SCAN than in the RPA with G₀W₀'s edge, and 0.40 higher in HSE06 (19 and 14% of G₀W₀'s gap). DD-PBE0's and HISS's differed from the RPA's by 2 and 5% of it (root mean squares), though their gaps are 17% wider. Those tests were made before the hydroxyl was searched at −1. With about twice the starts its energy stayed within 0.05 eV at 17 of 24 sites, fell at six, by up to 0.3 eV (about 25% of r²SCAN's gap), and rose at one, by 0.4. A site then also starts from the whole cell's other minima, which lowered about one in eight, by a median of 0.3 eV and up to 1.2. Others may be missed by as much. In cells eight times as large, 20 forms with two electrons trapped beside one H were relaxed again too. Five of the nine whose filled level lay over r²SCAN's conduction edge or within 0.3 eV of it gave them to the band, but none of 11 deeper ones. With their electrons kept, their levels moved by 0.05 eV (root mean square; 3% of r²SCAN's gap). With the hydroxyl, 13 r²SCAN levels differed in VASP by 0.02 eV (2% of the gap), and 11 lay on average 0.57 eV over the RPA's, HSE06's 0.36 over, DD-PBE0's 0.04 under and HISS's 0.06 over (19, 12, 1 and 2% of G₀W₀'s gap). The correction for images puts its whole charge at the H, which by a model of two point charges lowers its level by about 0.02 eV.", "lab_check": "We found no measured thermodynamic level or formation energy of this defect in an amorphous film, so those and their trends with composition are unchecked. r²SCAN and HSE06 make H a shallow donor in crystalline ZnO, In₂O₃ and β-Ga₂O₃, as H or muonium is observed to be, while DD-PBE0 and HISS put its (+1/−1) level 0.3 eV under β-Ga₂O₃'s conduction edge. In dense amorphous InGaZnO₄ each method makes the lowest H⁺ stabler than the lowest H⁻ up to the conduction edge, in all eight cells, and in HSE06 no neutral atom was stable at any of 58 sites, as measured carriers and muons imply. A hydroxyl beside two trapped electrons, which was searched after that check, is stabler than the cell's lowest H⁺ at the edge in one of them in DD-PBE0 and HISS, and in none in r²SCAN or HSE06. With no bar set, H⁻'s filled level there (at the 50 or so sites where it stood out from the valence band) was on average 27% shallower in HSE06 than a measured state that grows with H but may be OH's, and 3 to 6% deeper in HISS and DD-PBE0. Five of hydrogen's harmonic wavenumbers in crystalline ZnO and In₂O₃ were 5.3% from measured ones in r²SCAN (root mean square, with the stretches' anharmonicity taken out), which just misses our bar of 5%. HSE06's gap of amorphous InGaZnO₄ is 21% under measured ones, and DD-PBE0's and HISS's are 8 to 9% over.", "cell": {"name": "cell 6", "atoms": "In42 Ga14 Zn14 O98", "side_Å": 13.04, "film's_density_g/cm³": 6.27, "defects_per_cm³": "5e+20"}, "table_in_r²SCAN": {"columns": "the O and its metals; and at its lowest minimum, H's distances to that O and to the next in Å, the furthest move of an atom of the film in Å, and the energy. Energies are in eV, over the table's lowest.", "rows": ["70 In3Ga 0.995 1.67 0.8 0.37", "71 In2GaZn 1.022 1.46 0.6 0.53", "72 In2Ga 1.036 1.51 0.5 1.04", "73 InGaZn 0.974 2.18 0.6 0.89", "74 In3Zn 0.973 2.22 1.7 0.73", "75 In2Zn2 1.007 1.62 1.4 0.88", "76 In3Ga 0.984 1.83 1.0 1.08", "77 In2Zn2 0.973 2.37 1.5 0.94", "78 In3 0.974 2.30 0.8 0.92", "79 InGa2 0.975 2.52 0.5 1.79", "80 In2Ga 0.976 2.41 0.3 1.29", "81 In2Ga 0.981 2.12 0.8 0.84", "82 InGaZn 0.973 2.10 1.6 0.79", "83 In2GaZn 0.970 2.43 0.5 0.85", "84 In4 0.971 2.42 1.8 0.92", "86 In2Zn2 0.994 1.66 0.8 0.67", "87 In3Ga 0.984 1.78 1.0 1.32", "88 In2Ga 0.982 1.96 0.7 0.64", "89 In3Zn 1.008 1.69 0.3 1.58", "90 In3 0.998 1.75 0.9 0.60", "91 GaZn2 0.984 2.01 0.4 0.96", "92 InZn2 0.995 1.84 0.8 0.04", "93 In3Zn 0.994 1.69 1.5 0.69", "94 In2GaZn 0.979 2.22 1.1 1.21", "95 In3Zn 0.989 1.84 0.7 1.17", "96 In2Ga 1.001 1.71 0.5 0.87", "97 In2Ga 0.994 1.82 0.7 0.70", "98 In3Ga 0.981 2.06 0.3 1.31", "99 In3Ga 1.022 1.58 0.4 1.68", "100 In3 1.003 1.69 0.4 0.66", "102 In2Ga 0.997 1.74 0.5 0.59", "103 In2Zn 0.970 2.06 0.8 0.10", "104 InGa2 1.067 1.51 0.7 0.93", "105 In3 1.004 1.76 0.8 0.05", "106 In4 0.993 1.82 0.7 0.60", "107 In4 0.970 2.21 0.8 1.30", "108 In2Ga2 1.019 1.63 0.7 1.71", "109 In2Ga 0.978 2.10 0.8 0.89", "110 In2Ga 1.003 1.72 0.8 0.79", "111 In4 0.986 2.02 1.0 1.39", "112 In4 0.995 1.71 0.4 0.99", "113 InGa2 0.985 1.97 0.4 0.71", "114 In3Ga 0.988 1.77 0.8 0.58", "115 InGaZn 1.030 1.54 0.5 0.60", "116 InGaZn 0.977 2.21 0.5 0.64", "117 In2Zn 0.970 2.21 0.7 0.66", "118 In3Zn 0.975 2.03 0.8 1.02", "119 Ga2Zn 0.998 1.72 0.5 0.96", "120 In4 0.993 1.78 0.8 0.53", "121 In3Zn 0.976 2.29 1.0 1.30", "122 In3Zn 1.005 1.68 0.5 0.81", "123 In2Ga 0.975 2.15 1.1 0.99", "124 In3Zn 0.993 1.75 0.7 0.81", "125 InGaZn2 0.974 2.17 0.8 1.06", "126 In3Zn 1.013 1.64 0.9 1.48", "127 Ga2Zn 1.013 1.60 0.5 1.31", "128 In4 0.985 1.94 1.0 1.25", "129 In3 0.978 2.36 0.4 1.06", "130 InGaZn 1.001 1.87 0.4 1.08", "131 In3 0.973 2.11 0.8 0.26", "132 In3Ga 1.022 1.60 0.7 1.38", "133 InZn3 1.015 1.60 1.0 1.05", "134 In2Zn 0.982 2.05 0.3 0.61", "135 In3Ga 0.970 2.17 1.1 0.92", "136 In3Zn 0.972 2.08 1.0 1.40", "137 In4 1.034 1.53 0.8 1.52", "138 In2Ga 0.983 2.10 0.4 0.95", "139 In3Zn 0.985 1.68 0.9 0.99", "140 In4 0.993 1.82 0.8 1.24", "141 In3Zn 0.992 1.66 1.0 1.16", "142 InGa2 1.019 1.56 0.8 0.37", "143 InGaZn 0.981 1.93 0.5 1.00", "144 In2GaZn 0.997 1.90 0.9 1.51", "145 In3Zn 0.975 2.17 0.9 1.03", "146 In2GaZn 0.979 2.30 1.0 1.48", "147 In3 1.059 1.45 0.7 0.70", "148 In4 1.009 1.53 0.4 0.83", "149 InGa2 0.974 2.16 0.4 1.03", "150 In3Zn 0.995 1.66 0.8 0.47", "151 In2Zn2 0.989 1.85 0.6 0.51", "152 In2Zn2 0.984 1.82 0.9 0.64", "153 In2GaZn 0.995 1.60 0.8 0.46", "154 InGaZn 0.994 1.87 1.0 0.72", "155 In2GaZn 0.995 1.81 1.0 1.38", "156 In4 0.979 1.97 0.9 1.03", "157 In3Zn 0.972 2.25 0.6 0.73", "158 In2Ga 1.043 1.49 0.7 0.96", "159 In2Ga 0.997 1.83 0.3 0.66", "160 InGa2Zn 1.018 1.57 0.5 0.72", "161 In2Zn2 0.992 1.74 1.7 0.00", "162 In3 0.978 1.93 0.8 0.53", "163 In4 0.990 1.74 0.8 1.28", "164 In3 1.017 1.57 1.1 0.63", "165 In2Ga 0.973 2.41 0.5 0.83", "166 In3Ga 1.002 1.72 0.4 2.26", "167 In3Ga 0.976 2.29 0.4 1.51"], "mean_eV": 0.93, "standard_deviation_eV": 0.4, "mean_by_metals_eV": {"In2Zn": "0.46 at 3 sites", "In3": "0.60 at 9 sites", "In2Zn2": "0.61 at 6 sites", "InGaZn": "0.81 at 7 sites", "In2Ga": "0.86 at 14 sites", "InGa2": "0.96 at 5 sites", "In3Zn": "1.02 at 15 sites", "In2GaZn": "1.06 at 7 sites", "In4": "1.07 at 12 sites", "In3Ga": "1.24 at 10 sites"}}, "O_on_which_no_minimum_was_kept": {"In3Zn": 1, "InGa2": 1}, "cell's_gap_eV": {"r²SCAN": 1.22, "HSE06": 2.29, "DD-PBE0": 3.08, "HISS": 3.23, "HSE06, relaxed": 2.36}, "lowest_at_charge_+1": [{"site": "O 161 (In2Zn2)", "its_metals_in_the_perfect_film_(and_how_many_O_each_has)": "Zn at 1.94 Å (4 O), Zn at 1.95 Å (5 O), In at 2.08 Å (6 O), In at 2.45 Å (6 O)", "hydrogen_is": "a hydroxyl", "hydrogen": [{"nearest_O_Å": 0.992, "next_O_Å": 1.74, "between_those_O_Å": 2.73, "nearest_O's_metals": "Zn at 1.98 Å (5 O), In at 2.12 Å (6 O), In at 2.58 Å (6 O)", "Bader_charge_e": 0.61}], "H's_wavenumbers_cm⁻¹": [3168, 1168, 963], "film's_change": {"furthest_move": "Zn by 1.69 Å", "move_over_0.5_Å": "1 Zn", "bonds_broken": "2 Zn–O", "bonds_made": "1 In–O and 3 Zn–O"}, "atoms_within_3.5_Å_xyz": "H 0.00 0.00 0.00; O -0.33 -0.53 -0.77; O 0.74 0.73 1.40; Zn 1.25 -0.90 -1.90; O -2.09 1.06 0.79; In -2.44 -0.46 -0.93; O 1.80 -1.96 0.19; In 1.96 1.92 0.17; Zn -1.58 2.15 -0.82; In -1.63 -0.52 2.24; O 2.37 0.62 -1.46; In -0.08 -2.83 0.37; O 0.30 2.83 -0.83; O -2.08 -2.01 0.74; In 2.10 -0.87 2.02; O 0.17 -1.85 2.45", "formation_energy_eV": {"r²SCAN": -1.53, "HSE06": -1.23, "DD-PBE0": -0.89, "HISS": -0.7, "HSE06, relaxed": -1.22}}, {"site": "O 92 (InZn2)", "its_metals_in_the_perfect_film_(and_how_many_O_each_has)": "Zn at 1.88 Å (4 O), Zn at 1.97 Å (4 O), In at 2.09 Å (5 O)", "hydrogen_is": "a hydroxyl", "hydrogen": [{"nearest_O_Å": 0.995, "next_O_Å": 1.84, "between_those_O_Å": 2.83, "nearest_O's_metals": "Zn at 1.99 Å (4 O), Zn at 2.15 Å (4 O), In at 2.25 Å (5 O)", "Bader_charge_e": 0.62}], "H's_wavenumbers_cm⁻¹": [3158, 1116, 952], "film's_change": {"furthest_move": "O by 0.79 Å", "move_over_0.5_Å": "1 O"}, "atoms_within_3.5_Å_xyz": "H 0.00 0.00 0.00; O 0.10 0.84 0.52; O -0.28 -1.37 -1.20; Zn -1.62 1.08 1.50; In 0.59 2.47 -0.95; Zn 1.95 1.23 1.54; O 0.43 -1.87 2.06; O -2.83 0.14 0.37; O 0.07 1.38 -2.63; O 2.93 -0.10 0.48; Zn 2.14 -1.73 1.19; In -2.46 -1.50 -1.00; In 0.06 -3.15 0.04; In 0.34 -0.64 -3.11; Zn 3.14 0.05 -1.45; O -1.93 -2.83 0.57; O -1.45 3.09 -0.74", "formation_energy_eV": {"r²SCAN": -1.49, "HSE06": -1.29, "DD-PBE0": -0.95, "HISS": -0.89, "HSE06, relaxed": -1.26}}], "lowest_H⁻_at_charge_−1,_from_170_starts": [{"hydrogen_is": "H on metal", "hydrogen": [{"nearest_O_Å": 2.437, "its_metals": "Zn at 1.63 Å (3 O), In at 1.87 Å (5 O), In at 2.28 Å (5 O)", "Bader_charge_e": -0.46}], "H's_wavenumbers_cm⁻¹": [1776, 949, 639], "film's_change": {"furthest_move": "O by 0.48 Å"}, "atoms_within_3.5_Å_xyz": "H 0.00 0.00 0.00; Zn 1.58 -0.40 -0.11; In -0.82 1.61 0.50; In -1.04 -1.04 -1.75; O -1.73 0.94 -1.44; O -1.22 0.38 2.21; O 1.21 -1.50 -1.71; O 1.71 -0.71 1.85; O -1.68 -2.19 -0.13; O 2.60 1.21 -0.32; Zn 0.60 0.59 2.91; O 0.29 3.25 -0.35; O 0.54 2.41 2.24; O 0.99 1.38 -2.91; Zn 0.82 -2.29 2.51", "formation_energy_eV": {"r²SCAN": 1.2, "HSE06": 1.1, "DD-PBE0": 0.75, "HISS": 0.71, "HSE06, relaxed": 1.06}}, {"hydrogen_is": "H on metal", "hydrogen": [{"nearest_O_Å": 2.38, "its_metals": "Ga at 1.58 Å (3 O), Ga at 1.96 Å (4 O)", "Bader_charge_e": -0.45}], "H's_wavenumbers_cm⁻¹": [1916, 716, 680], "film's_change": {"furthest_move": "Ga by 0.83 Å", "move_over_0.5_Å": "1 Ga", "bonds_broken": "1 Ga–O", "bonds_made": "1 In–O and 1 Zn–O"}, "atoms_within_3.5_Å_xyz": "H 0.00 0.00 0.00; Ga -0.46 -0.79 1.29; Ga 0.88 1.56 -0.80; O -0.10 0.77 -2.25; O 2.36 0.65 -0.15; O -1.96 0.21 1.69; O 0.26 2.63 0.56; O -0.52 -2.59 0.71; O 0.91 -0.78 2.52; Zn 2.49 -0.01 1.69; In -1.64 2.24 1.43; O 0.90 -2.45 -2.01", "formation_energy_eV": {"r²SCAN": 1.31, "HSE06": 1.26, "DD-PBE0": 0.92, "HISS": 0.94, "HSE06, relaxed": 1.15}}], "level_(+1/−1)_with_H⁻_alone_at_−1,_from_the_conduction_edge_eV": {"r²SCAN": 1.36, "HSE06": 1.19, "DD-PBE0": 0.85, "HISS": 0.8, "HSE06, relaxed": 1.16}, "methods_agree_on_its_sign": true, "lowest_hydroxyls_beside_two_trapped_electrons_at_charge_−1,_from_373_starts": [{"hydrogen_is": "a hydroxyl", "hydrogen": [{"nearest_O_Å": 0.979, "next_O_Å": 1.83, "between_those_O_Å": 2.64, "nearest_O's_metals": "In at 2.24 Å (6 O), In at 2.31 Å (6 O), In at 2.65 Å (4 O)", "Bader_charge_e": 0.59}], "trapped_electrons": {"of_the_highest_filled_level": "In with 4 O has 24% (and gains 0.68 e), In with 4 O has 13% (and gains 0.37 e)", "closest_of_those_metals": "In–In at 2.73 Å, against 3.19 in the perfect film"}, "H's_wavenumbers_cm⁻¹": [3489, 881, 811], "film's_change": {"furthest_move": "O by 1.97 Å", "move_over_0.5_Å": "1 O and 1 Ga", "bonds_broken": "1 In–O and 1 Ga–O", "bonds_made": "1 In–O"}, "atoms_within_3.5_Å_xyz": "H 0.00 0.00 0.00; O 0.41 -0.75 0.48; O 0.52 1.60 -0.72; In 2.24 0.53 0.68; In 1.11 -2.02 -1.32; In -2.44 0.23 1.63; Ga -1.00 2.67 -0.81; O -2.43 1.74 -0.01; O 2.83 -0.93 -0.78; O 0.47 -0.88 -3.02; O 1.72 1.89 2.12; In 0.26 -1.39 3.04; Ga 1.96 2.13 -1.70; O -0.55 -3.26 -0.83; O -3.27 -0.99 0.20", "formation_energy_eV": {"r²SCAN": 0.25, "HSE06": 0.01, "DD-PBE0": -0.32, "HISS": -0.24, "HSE06, relaxed": -0.03}, "notes": ["Here, in r²SCAN, the highest filled level lies over the conduction edge or within 0.3 eV of it, so in a larger cell the band may take its electrons."]}, {"hydrogen_is": "a hydroxyl", "hydrogen": [{"nearest_O_Å": 0.975, "next_O_Å": 1.97, "between_those_O_Å": 2.95, "nearest_O's_metals": "Ga at 1.88 Å (4 O), Ga at 2.02 Å (5 O)", "Bader_charge_e": 0.6}], "trapped_electrons": {"of_the_highest_filled_level": "In with 4 O has 24% (and gains 0.75 e), In with 5 O has 11% (and gains 0.35 e)", "closest_of_those_metals": "In–In at 2.87 Å, against 3.61 in the perfect film"}, "H's_wavenumbers_cm⁻¹": [3534, 1157, 678], "film's_change": {"furthest_move": "O by 2.88 Å", "move_over_0.5_Å": "2 O", "bonds_broken": "4 In–O, 2 Ga–O and 1 Zn–O", "bonds_made": "1 In–O, 2 Ga–O and 2 Zn–O"}, "atoms_within_3.5_Å_xyz": "H 0.00 0.00 0.00; O -0.32 0.69 0.61; O 0.62 -1.40 -1.25; Ga -0.80 -0.15 2.23; O -0.33 1.62 -1.74; Ga 0.60 2.32 -0.15; O -0.65 -1.89 1.53; O 2.18 1.53 0.45; In 0.18 -0.34 -2.96; In -0.70 -2.86 -0.54; Zn 2.28 0.74 2.22; O 0.78 -0.09 3.20; In 2.70 -1.75 -0.95; O 2.89 0.16 -1.90; O 2.61 -2.03 1.08", "formation_energy_eV": {"r²SCAN": 0.63, "HSE06": 0.5, "DD-PBE0": 0.17, "HISS": 0.35, "HSE06, relaxed": 0.45}, "notes": ["The film doesn't go back once this form is undone, but in r²SCAN stays 2.71 eV over where it began, which could hide a gain of its own."]}], "that_level_with_the_lower_of_H⁻_and_a_hydroxyl_beside_two_trapped_electrons_eV": {"r²SCAN": 0.89, "HSE06": 0.65, "DD-PBE0": 0.32, "HISS": 0.33, "HSE06, relaxed": 0.61}, "methods_agree_on_that_one's_sign": true, "note_on_it": "In r²SCAN it rests on a shallow trap, whose electrons the band may take in a larger cell.", "notes": ["The defect was undone at 82 minima of charge +1, and the film gained under 0.05 eV at each."], "run_times": ["rough r²SCAN relaxations of a search, in our DFT code, 176 runs (168 to 169 atoms): 168 to 4,011 s each on 4 vCPUs (AMD EPYC, Intel Xeon).", "r²SCAN single points at the search's sites, with the search for lower states, in our DFT code, 4 runs (169 atoms): 83 to 146 s each on one H200.", "r²SCAN single points at the search's sites, with the search for lower states, in our DFT code (169 atoms): 16 s on one H100.", "r²SCAN relaxation and single point, in our DFT code, 9 runs (169 atoms): 12 to 24 s each on one H200.", "single points in HSE06, DD-PBE0, HISS, with the search for lower states, in our DFT code, 20 runs (168 to 169 atoms): 37 to 82 s each on one H200.", "HSE06 relaxation and single point, in our DFT code, 10 runs (168 to 169 atoms): 23 to 37 s each on one H200.", "r²SCAN relaxation and single point, in our DFT code, 5 runs (168 to 169 atoms): 170 to 772 s each on 8 vCPUs (AMD EPYC, Intel Xeon).", "rough r²SCAN relaxations of a search, in our DFT code (168 atoms): 49 s on 8 vCPUs (AMD EPYC).", "single points in r²SCAN, HSE06, DD-PBE0, HISS, with the search for lower states, in our DFT code (168 atoms): 120 s on one H200.", "single points in HSE06, with the search for lower states, in our DFT code (168 atoms): 41 s on one H200.", "the whole cell's rough r²SCAN force constants, by finite differences, in our DFT code, 17 runs (169 atoms): 134 to 195 s each on one H200.", "r²SCAN saddle search and single point, in our DFT code, 10 runs (169 atoms): 13 to 29 s each on one H200.", "HSE06 saddle search and single point, in our DFT code, 10 runs (169 atoms): 30 to 110 s each on one H200.", "the molecule H₂ in each method, in our DFT code (2 atoms): 46 s on one H200.", "r²SCAN saddle search and single point, in our DFT code, 4 runs (169 atoms): 201 to 239 s each on 8 vCPUs (AMD EPYC).", "single points in HSE06, DD-PBE0, HISS, with the search for lower states, in our DFT code, 4 runs (169 atoms): 44 to 51 s each on one H100.", "the whole cell's rough r²SCAN force constants, by finite differences, in our DFT code, 4 runs (169 atoms): 154 to 207 s each on one H100.", "HSE06 saddle search and single point, in our DFT code, 3 runs (169 atoms): 33 to 44 s each on one H100.", "r²SCAN force constants by finite differences, in our DFT code, 9 runs (169 atoms): 10 to 20 s each on one H200.", "single points in HSE06, DD-PBE0, HISS, with the search for lower states, in our DFT code, 2 runs (169 atoms): 1,539 to 2,588 s each on 16 vCPUs (Intel Xeon).", "HSE06 relaxation and single point, in our DFT code, 2 runs (169 atoms): 645 to 1,785 s each on 16 vCPUs (AMD EPYC, Intel Xeon).", "r²SCAN force constants by finite differences, in our DFT code, 2 runs (169 atoms): 344 to 798 s each on 8 vCPUs (AMD EPYC, Intel Xeon)."]}